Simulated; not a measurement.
{"formula": "GaTe", "space_group": "C2/m", "property": "the electronic and static permittivities, Born charges and optical vibrations at Γ", "method": {"name": "the dielectric response, starting from the crystal as relaxed in HSEsol", "program": "our DFT code", "as_run": ["Our DFT code calculated the response to a field and the vibrations at Γ by perturbation theory in HSEsol, for the relaxed crystal. The force constants come from a coarser k-mesh than usual, and are corrected by the change that r²SCAN shows between the two."], "in_general": "Perturbation theory gives the electronic permittivity and, except in most magnets, the Born charges. Where it can't take the ground state's functional, another stands in. Harmonic vibrations give the ions' part. Against measurements, r²SCAN's electronic permittivity was typically 5% off (HSE06's 2%), at worst 31% high or 66% low, and the top frequency 3%. Across 120 crystals, r²SCAN's static permittivity was typically 4% off below 20, and 21% above. Our DFT code gives the electrons' response and force constants. A repeat uses VASP. Our own scripts take slopes where runs give only forces or Berry phases, impose symmetry and sum rules, find the modes, and apply Gonze and Lee's formulas."}, "notes": ["Our DFT code calculated the response to a field and the vibrations at Γ by perturbation theory in HSEsol, for the relaxed crystal. The force constants come from a coarser k-mesh than usual, and are corrected by the change that r²SCAN shows between the two."], "caution": "Some of these results are doubtful; see the notes after them.", "structure": {"cell": {"a": 17.604, "b": 4.059, "c": 10.525, "beta": 105.48}, "sites": [["Ga", "4i", 0.0629, 0, 0.0835], ["Ga", "4i", 0.26, 0, 0.6978], ["Ga", "4i", 0.3616, 0, 0.5821], ["Te", "4i", 0.0422, 0, 0.3259], ["Te", "4i", 0.3393, 0, 0.325], ["Te", "4i", 0.3454, 0, 0.9457]], "relaxed_in": "HSEsol", "starting_structure": "a measured one from the Crystallography Open Database"}, "values": {"electronic_permittivity": null, "static_permittivity": null, "refractive_index": null, "birefringence": null, "lowest_optical_vibration_at_Γ_in_cm⁻¹": null, "highest_vibration_at_Γ_without_the_longitudinal_shift_in_cm⁻¹": null, "highest_vibration_at_Γ_with_the_longitudinal_shift_in_cm⁻¹": null}, "notes_on_the_results": {"notes": ["This tool's values are printed only as calculated, and are too unsure to count as results. The response to a field didn't converge with the k-points of our usual mesh, and a run on a finer one gave no result.", "Electronic permittivity ε∞, with the ions held: 8.70 along b, and from 6.58 to 8.57 in the plane of a and c, with a mean of 7.95. Well below the gap and above the vibrations, the mean gives a refractive index of 2.819, and the birefringence is 0.386. Light that passes straight through the layers has indices of 2.927 and 2.950, which differ by 0.024.", "Born charges in e, as means over directions: Ga1 +1.71 (principal values +0.94, +2.05 and +2.14), Ga2 +1.71 (principal values +0.67, +2.11 and +2.34), Ga3 +1.68 (principal values +0.69, +2.16 and +2.19), Te1 −1.71 (principal values −2.24, −2.07 and −0.83), Te2 −1.60 (principal values −2.26, −1.84 and −0.71), Te3 −1.78 (principal values −2.38, −2.16 and −0.80).", "Static permittivity, with the ions free and the cell held: 11.4 along b, and from 6.92 to 11.4 in the plane of a and c, with a mean of 9.92. For a field straight across the layers it is 6.92. Of the 1.97 that the ions add to the mean, 0.83 comes from the vibration at 181 cm⁻¹ (kinetic energy 64% Ga and 36% Te), 0.45 from that at 147 cm⁻¹ (51% Te and 49% Ga) and 0.31 from that at 202 cm⁻¹ (72% Ga and 28% Te). The polar vibrations' mean frequency, weighted by what each adds and taken over inverse squares, is 172 cm⁻¹. That leaves out those under 116 cm⁻¹, which together add only 0.07.", "Optical vibrations at Γ, without the longitudinal shift, run from 40 to 290 cm⁻¹, and number 33. The lowest one's kinetic energy is 65% Te and 35% Ga, and the highest one's 93% Ga. With the field that a long polar wave brings, the polar vibrations reach 281 cm⁻¹ at most, so the highest frequency is still the 290 of one that isn't polar."], "on_the_method": {"caveats": ["This tool's values are printed only as calculated, and are too unsure to count as results."]}}, "run_times": {"this_calculation": ["Our DFT code, HSEsol DFPT Γ-point phonons with their ground state (12 atoms, 15 k-points): 36 min on 16 vCPUs (Intel Xeon).", "Our DFT code, r²SCAN DFPT Γ-point phonons with their ground state, 2 runs (12 atoms): 10 min (15 k-points) and 33 min (60 k-points) on 16 vCPUs (Intel Xeon).", "Our DFT code, HSEsol single point (12 atoms, 24 k-points): 6.4 min on 16 vCPUs (Intel Xeon).", "Our DFT code, HSEsol DFPT permittivity and Born charges with their ground state (12 atoms, 24 k-points): 15 min on 32 vCPUs (AMD EPYC).", "Our DFT code, r²SCAN DFPT permittivity and Born charges with their ground state, 2 runs (12 atoms): 56 s (24 k-points) and 20 min (60 k-points, 576-point k-mesh for the field's response in a reduced basis) on 16 vCPUs (AMD EPYC).", "Our DFT code, HSEsol DFPT permittivity and Born charges with their ground state, unfinished (12 atoms, 108 k-points): 10 h on 32 vCPUs (AMD EPYC).", "Together these used 356 vCPU-hours."]}}